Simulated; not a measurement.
{"formula": "Sc3NiPt2", "space_group": "P-3m1", "property": "electric field gradients and quadrupole couplings", "method": {"name": "r²SCAN", "program": "our DFT code", "known_error": "These runs use's own PAW data, which differ from the ground state's."}, "notes": ["The gradients are for atoms at rest. Vzz is the tensor's principal value of largest size. A coupling is the size of eQVzz/h, for the isotope's tabulated quadrupole moment Q (Stone, IAEA, INDC(NDS)-0833, 2021). A site's number counts its element's sites in the structure's order.", "Spin–orbit coupling is left out, which can move the gradients at and beside Pt. In our tests it moved some heavy elements' by next to nothing, and Bi's in Bi₂Se₃ by over half."], "caution": "Some of these results are doubtful; see the notes after them.", "structure": {"cell": {"a": 4.585, "c": 11.252}, "sites": [["Sc", "2c", 0, 0, 0.2458], ["Sc", "2d", "1/3", "2/3", 0.0817], ["Sc", "2d", "1/3", "2/3", 0.5867], ["Ni", "2d", "1/3", "2/3", 0.8314], ["Pt", "1a", 0, 0, 0], ["Pt", "1b", 0, 0, 0.5], ["Pt", "2d", "1/3", "2/3", 0.3262]], "relaxed_in": "r²SCAN", "starting_structure": "a calculated one from the Alexandria database"}, "values": {"sites": {"Sc1": {"Vzz_1e21_V_per_m2": -0.35, "asymmetry": 0.0, "isotope": "45Sc", "quadrupole_coupling_size_MHz": 1.85, "highest_NQR_line_MHz": 0.396}, "Sc2": {"Vzz_1e21_V_per_m2": -0.4, "asymmetry": 0.0, "isotope": "45Sc", "quadrupole_coupling_size_MHz": 2.15, "highest_NQR_line_MHz": 0.461}, "Sc3": {"Vzz_1e21_V_per_m2": 0.73, "asymmetry": 0.0, "isotope": "45Sc", "quadrupole_coupling_size_MHz": 3.91, "highest_NQR_line_MHz": 0.837}, "Ni": {"Vzz_1e21_V_per_m2": 0.4, "asymmetry": 0.0, "isotope": "61Ni", "quadrupole_coupling_size_MHz": 1.57, "highest_NQR_line_MHz": 0.785}, "Pt1": {"Vzz_1e21_V_per_m2": 2.14, "asymmetry": 0.0, "Vzz_axis": "along c (towards a neighbouring Sc)"}, "Pt2": {"Vzz_1e21_V_per_m2": -2.01, "asymmetry": 0.0, "Vzz_axis": "along c (towards a neighbouring Sc)"}, "Pt3": {"Vzz_1e21_V_per_m2": -0.44, "asymmetry": 0.0, "Vzz_axis": "along c (towards a neighbouring Sc)"}}}, "ground_state": {"method": "r²SCAN", "program": "our DFT code", "energy_above_hull_meV_per_atom": 5, "magnetic_order": "none"}, "notes_on_the_results": {"notes": ["At Pt1, a coarser mesh of k-points changes the gradient by 9%.", "At Pt2, a coarser mesh of k-points changes the gradient by 5%.", "At Pt3, a coarser mesh of k-points changes the gradient by 24%.", "By Löwdin's projections in our DFT code, Pt1's d orbitals hold 9.01 electrons, and dxy + dx²−y² − (dxz + dyz)/2 − dz² is 0.00, with z along the axis of Vzz; Pt2's d orbitals hold 9.04 electrons, and dxy + dx²−y² − (dxz + dyz)/2 − dz² is −0.01, with z along the axis of Vzz; Pt3's d orbitals hold 9.02 electrons, and dxy + dx²−y² − (dxz + dyz)/2 − dz² is 0.00, with z along the axis of Vzz. These counts move charge from anions to cations, so they compare only between sites with like neighbours, and to about 0.03 electron. A positive imbalance makes Vzz more positive, but uneven p orbitals, which aren't counted, often outweigh it.", "The gradient at Pt1, Pt2 and Pt3 is what is left of large parts that cancel.", "The gradient at Ni is less sure than the known error says. In our repeats of gradients over 0.3 × 10²¹ V/m² that passed our other checks, our DFT code's and VASP's sizes differed by over a quarter at 17 of 48 sites of Ni, against 4% of the sites of most other elements.", "At Sc1, Sc2, Sc3 and Ni, a coarser mesh of k-points may change the gradient by up to a quarter, or by 0.04 × 10²¹ V/m² where it is small.", "We haven't compared a gradient at Pt1, Pt2 and Pt3 with measurement, so the known error doesn't cover it."]}, "run_times": {"this_property": ["Our DFT code, r²SCAN single point with electric field gradients (12 atoms, 1,125 k-points): 68 s on 4 vCPUs (Intel Xeon).", "Our DFT code, r²SCAN single point with electric field gradients on a coarser k-mesh as a check (12 atoms, 605 k-points): 68 s on 4 vCPUs (Intel Xeon).", "Our DFT code, r²SCAN single point (12 atoms, 605 k-points): 13 s on 16 vCPUs (AMD EPYC).", "Together these used 13 vCPU-minutes."]}}